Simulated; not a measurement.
{"formula": "K2LiIrF6", "space_group": "Fm-3m", "property": "electric field gradients and quadrupole couplings", "method": {"name": "r²SCAN", "program": "dft", "known_error": "In our tests on 74 crystals, 83 quadrupole couplings of various elements lay typically 10% from the measured ones, and within 25% four times in five, though small ones can be far off."}, "notes": ["The gradients are for atoms at rest. Vzz is the tensor's principal value of largest size.", "Spin–orbit coupling is left out, which can move the gradients at and beside Ir. In our tests it moved some heavy elements' by next to nothing, and Bi's in Bi₂Se₃ by over half.", "The remaining notes are on the crystal's structure and ground state.", "In our tests on compounds of Rh, Ir, Pd, Pt or Au with oxygen or a halogen, the gap in r²SCAN was typically 30 to 50% narrower than HSE06's, which may itself be too wide.", "With spin–orbit coupling a gap in r²SCAN is usually too narrow, so it needn't be nearer the real one than the gap without."], "structure": {"cell": {"a": 8.062}, "sites": [["K", "8c", 0.25, 0.25, 0.25], ["Li", "4a", 0, 0, 0], ["Ir", "4b", 0.5, 0.5, 0.5], ["F", "24e", 0.2503, 0, 0]], "relaxed_in": "r²SCAN", "starting_structure": "a calculated one from the Materials Project"}, "values": {"sites": {"K": {"Vzz_1e21_V_per_m2": 0.0}, "Li": {"Vzz_1e21_V_per_m2": 0.0}, "Ir": {"Vzz_1e21_V_per_m2": 0.0}, "F": {"Vzz_1e21_V_per_m2": 15.5, "asymmetry": 0.0, "Vzz_axis": "along ⟨100⟩ (along its bonds to Ir and Li)"}}}, "ground_state": {"method": "r²SCAN", "program": "dft", "energy_above_hull_meV_per_atom": 0, "magnetic_order": "none"}, "notes_on_the_results": {"notes": ["Among the atoms of F, Vzz lies along 3 different directions.", "By Löwdin's projections, F's p orbital along the axis of Vzz holds 1.75 electrons, and the two across it 1.97 each on average. These counts move charge from anions to cations, so they compare only between sites with like neighbours, and to about 0.03 electron. In our tests such counts followed large changes of a gradient, but not always those of about 10%."]}, "run_times": {"this_property": ["r²SCAN single point with electric field gradients (10 atoms, 7×7×7 k-mesh): 7 s on 4 vCPUs (Intel Xeon).", "r²SCAN single point (10 atoms, 7×7×7 k-mesh): 7 s on 4 vCPUs (Intel Xeon).", "Together these used 56 vCPU-seconds."]}}